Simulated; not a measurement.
{"step": "CH3CHCH2* → CH3CHCH* + H*", "face": "θ-CuAl₂(001)", "about": "Part of a network of reactions for the thermal atomic layer deposition of CuAl2 on itself. The slab was cut from the crystal at rev-vdW-DF2's lattice (a = 6.044, c = 4.870 Å), and is 7.1 Å thick, with its lowest 55% of atoms held and Al outermost. In rev-vdW-DF2 it had the lowest surface energy of 29 endings of 9 low-index faces that aren't polar, each in its smallest cell, at chemical potentials midway between those of the film's equilibria with its two neighbouring solids. In rev-vdW-DF2's tests of this slab with Cl, CO and an adatom, a finer k-mesh than the energies' moved an energy of adsorption by up to 0.07 eV (5.8%), a wider cell (where the site was the same) by 0.02 eV (1.8%), and more held layers by 0.10 eV (8.0%), where the percentages are of those energies' mean size. The film is taken to be this form of the crystal, though it may grow in another, or be amorphous.", "method": "Plane-wave PAW DFT in our DFT code. rev-vdW-DF2 made the structures and vibrations, from starts that learned potentials proposed, and r²SCAN+rVV10, optB88-vdW and RPBE are single points on those structures. optB88-vdW is close kin to rev-vdW-DF2, so their agreement shows little, and RPBE has no dispersion, so it binds large fragments too weakly. A star marks what is adsorbed. Each fragment is alone in its cell on a clean face, where a film that grows is crowded and rough. Energies are electronic, with no zero-point energy unless they say so. The slab is Al64Cu24, with its lowest 48 atoms held, in a cell of 1.46 nm² by 25 Å, with a dipole correction. Its k-mesh is 3×3 for structures and 3×3 for energies, which are extrapolated from a Gaussian smearing of 0.2 eV. Each energy had a search for lower electronic states. rev-vdW-DF2's also tested for a magnet, and the other methods have spin only where it found one. Wavenumbers are with the slab held still, so by the reduced mass the stretch of a bond to one of its atoms is too low, by up to about half where that atom is much the lighter. Reactants and products are each at their lowest found, and apart, from runs that aren't among those timed here. Free molecules and solids were relaxed in rev-vdW-DF2 too, in cells and meshes of their own, and each method has one cutoff for them and the slab. Atoms count as bonded within 1.22 times the sum of their covalent radii plus 0.1 Å, and hollows of different stacking aren't told apart.", "search": "The learned potential PET-MAD began 18 scans and 40 guesses with the bonds half made, and refined the lowest, which it also tried at 24 other places. Another learned potential climbed from 32 copies of the lowest tops. DFT tried 4 of the lowest paths, and a lower one may exist. Moves between sites and conformers are taken to be faster than the step. One calculator jumped between all these structures, which is the likely cause of any warning on its trajectory's energy.", "known_errors": ["Against 15 barriers of small molecules on Ru, Rh, Ir and NiAl, derived from measurements (three are those of functionals that match molecular beams, one of them RPBE), the mean absolute error was 0.41 eV (46% of the mean size) in rev-vdW-DF2, 0.50 (55%) in r²SCAN+rVV10, 0.35 (39%) in optB88-vdW and 0.16 (18%) in RPBE. On average rev-vdW-DF2 put the 7 from the gas 0.56 eV (77%) too low, the 5 splittings on the surface 0.29 eV (31%) too low and the 3 recombinations 0.28 eV (22%) too high. In rev-vdW-DF2, 29 differences between them of over 0.2 eV (0.87 on average) were 58% off, and 86% had the right sign. So rev-vdW-DF2 missed our pass mark (0.2 eV and 25%, with differences under 50% off and 85% right in sign). RPBE met it. Trends between faces are barely tested. No measured case had a halogen, a precursor or a large ligand, or was on Mo or a silicide.", "A random 162 steps were searched again on PET-MAD alone, about three times as hard and from another seed. In rev-vdW-DF2 its top was over 0.1 eV lower (about 14% of a typical barrier) in 24, and that much higher in 11. Only 10 of the lower ones were converged saddles that lead to the products, and those were at most 0.5 eV lower.", "As a test of the program alone, VASP made r²SCAN+rVV10 single points on the same structures for 1099 steps of smaller fragments without spin. Its barriers differed from our DFT code's by a mean 0.004 eV (0.6% of their mean size), and by at most 0.03."], "outcome": "The top is a saddle that was converged on DFT's forces, with a negative curvature along its mode. DFT relaxations from its two sides gave the structures before and after it. Those could stop at 0.05 eV/Å, so either may be a shelf and no true minimum.", "top_above_the_reactants_eV": {"rev-vdW-DF2": 1.38, "r²SCAN+rVV10": 1.55, "optB88-vdW": 1.4, "RPBE": 1.5, "range": "0.17 eV, 12% of their mean size (0.17 eV without RPBE)"}, "top_above_the_free_molecule_eV": {"rev-vdW-DF2": 0.29, "r²SCAN+rVV10": 0.24, "optB88-vdW": 0.25, "RPBE": 1.05, "range": "0.81 eV, 177% of their mean size (0.05 eV without RPBE)", "signs": "agree"}, "reaction_energy_eV": {"rev-vdW-DF2": 0.06, "r²SCAN+rVV10": 0.2, "optB88-vdW": -0.01, "RPBE": 0.14, "range": "0.21 eV, 205% of their mean size (0.21 eV without RPBE)", "signs": "too near zero to tell"}, "rates": {"about": "By transition-state theory, at kT/h over the highest in free energy of the top and the two sides, with no tunnelling, diffusion or count of equivalent paths. Where two fragments meet, a constant is per site, and is to be multiplied by both coverages. The adsorbate's atoms vibrate harmonically on a rigid slab, with imaginary modes and those under 50 cm⁻¹ raised to that, which understates the entropy of what is loosely bound.", "°C": [200, 300, 400], "forward": {"rev-vdW-DF2_zero_point_change_to_the_top_eV": -0.18, "rev-vdW-DF2_prefactor_over_the_top_at_300_°C_per_s": "6.9e+12", "log10_rate_constant_per_s": {"rev-vdW-DF2": [-0.1, 2.2, 3.9], "r²SCAN+rVV10": [-1.8, 0.8, 2.6], "optB88-vdW": [-0.3, 2.0, 3.7], "RPBE": [-1.3, 1.2, 3.0], "range": [1.7, 1.4, 1.3], "range_without_RPBE": [1.7, 1.4, 1.3]}}, "backward": {"rev-vdW-DF2_zero_point_change_to_the_top_eV": -0.03, "rev-vdW-DF2_prefactor_over_the_top_at_300_°C_per_s": "1.5e+13", "log10_rate_constant_per_s": {"rev-vdW-DF2": [-0.7, 1.8, 3.5], "r²SCAN+rVV10": [-0.9, 1.6, 3.4], "optB88-vdW": [-1.6, 1.0, 2.9], "RPBE": [-1.0, 1.5, 3.3], "range": [0.9, 0.8, 0.6], "range_without_RPBE": [0.9, 0.8, 0.6]}}, "from_the_gas": {"about": "Of an ideal gas that is trapped at every collision, and then either leaves or takes this step, on 15 sites a nm².", "collisions_per_site_and_s_at_10_Pa": [12000.0, 11000.0, 10000.0], "log10_chance_per_collision": {"rev-vdW-DF2": [-6.4, -6.0, -5.7], "r²SCAN+rVV10": [-5.8, -5.5, -5.3], "optB88-vdW": [-6.0, -5.6, -5.4], "RPBE": [-14.5, -12.7, -11.4], "range": [8.7, 7.2, 6.1], "range_without_RPBE": [0.6, 0.5, 0.4]}}}, "in_rev-vdW-DF2": {"apart": {"CH3CHCH2*": "C to 1 Al (×2)", "CH3CHCH*": "C to 2 Al; C to 1 Al", "H*": "H to 1 Al"}, "along_the_path": {"before": {"eV_against_the_top_on_the_structures_mesh": -1.08, "parting_C1–H3_Å": 1.12, "bonded": "C to 2 Al; C to 1 Al"}, "top": {"eV_against_the_top_on_the_structures_mesh": 0.0, "parting_C1–H3_Å": 1.83, "bonded": "C to 2 Al; H to 1 Al; C to 1 Al"}, "after": {"eV_against_the_top_on_the_structures_mesh": -0.97, "parting_C1–H3_Å": 3.2, "bonded": "C to 2 Al; H to 2 Al; C to 1 Al"}}, "at_the_top": {"bonds_to_the_slab_Å": {"C1–Al(s)": [2.02, 2.22], "H3–Al(s)": [1.65], "C4–Al(s)": [2.05]}, "own_bonds_Å": {"C1–H2": 1.1, "C1–C4": 1.51, "C4–H5": 1.11, "C4–C6": 1.52, "C6–H7": 1.1, "C6–H8": 1.1, "C6–H9": 1.1}, "bader_charge_e": -1.98, "bader_charges_e": {"C1": -0.99, "H2": 0.02, "H3": -0.46, "C4": -0.54, "H5": -0.0, "C6": 0.02, "H7": -0.01, "H8": -0.01, "H9": -0.01}, "work_function_eV": {"clean": 4.06, "with_it": 4.05}, "largest_move_of_a_slab_atom_Å": 0.35, "wavenumbers_cm-1": "944i 71 151 194 235 243 350 417 507 578 786 882 911 984 1024 1064 1122 1221 1347 1421 1438 1597 2850 2901 2919 2948 2986", "structure_Å": "C1 0.00 0.00 1.57; H2 -0.56 -0.54 2.35; H3 -1.44 1.13 1.70; C4 1.03 1.00 2.03; H5 1.96 0.45 2.29; C6 0.60 1.88 3.20; H7 1.43 2.52 3.54; H8 -0.24 2.53 2.91; H9 0.26 1.28 4.06; Al(s) 0.66 -1.12 0.02; Al(s) -1.35 0.92 0.06; Al(s) 1.68 1.93 0.33"}}, "notes": ["No barrier was sought between the gas and its adsorbed state."], "run_times": ["a search for a fragment's poses with the learned potential PET-MAD (97 atoms): 343 s on 16 vCPUs (AMD EPYC).", "a search for a step's saddles with the learned potential PET-MAD (97 atoms): 576 s on 16 vCPUs (AMD EPYC).", "rev-vdW-DF2 search for a saddle and its ends in our DFT code, with the learned potential PET-MAD choosing the steps, 2 runs (97 atoms): 636 to 1,299 s each on 16 vCPUs (AMD EPYC).", "rev-vdW-DF2 relaxation of a slab in our DFT code (88 atoms): 45 s on 16 vCPUs (AMD EPYC).", "rev-vdW-DF2 single point on a slab in our DFT code, with a search for lower electronic states, 3 runs (88 to 97 atoms): 29 to 314 s each on 16 vCPUs (AMD EPYC).", "r²SCAN+rVV10 single point on a slab in our DFT code, with a search for lower electronic states, 2 runs (88 to 97 atoms): 112 to 243 s each on 16 vCPUs (AMD EPYC).", "optB88-vdW single point on a slab in our DFT code, with a search for lower electronic states, 2 runs (88 to 97 atoms): 32 to 68 s each on 16 vCPUs (AMD EPYC).", "RPBE single point on a slab in our DFT code, with a search for lower electronic states, 2 runs (88 to 97 atoms): 34 to 48 s each on 16 vCPUs (AMD EPYC).", "searches for saddles and their ends with a learned potential, and not DFT (97 atoms): 25 s on one shared H100.", "rev-vdW-DF2 force constants of an adsorbate by finite differences in our DFT code, 2 runs (97 atoms): 820 to 987 s each on 16 vCPUs (AMD EPYC)."]}